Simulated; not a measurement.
{"formula": "NaLiNpO4", "space_group": "Imma", "property": "relaxed structure and formation energy", "method": {"name": "r²SCAN", "program": "dft", "known_error": "On compounds of Pa to Cm in our tests, with or without rVV10, it missed over 50 measured formation enthalpies by 0.07 to 0.08 eV per atom and 147 volumes by 2.2% on average."}, "notes": ["A learned potential took the relaxation's first steps, and DFT finished it. No distortion of lower symmetry was looked for, except any that an order of spins or orbitals brings, so the crystal may be unstable against one.", "The values with spin–orbit coupling rest on a further run, with no atom moved and the spins started along c. All the others leave it out. With Pa to Cm we haven't tested the coupling's effect on the formation energy against measurement, and it can differ much between functionals and between programs.", "The hull is built from a list of measured and predicted phases of these elements, in the same method. Most of those were relaxed by a learned potential and then loosely by DFT, which in a few left the potential's cell as it was.", "In our tests the cohesive energies of Th to Cm missed by up to 1 eV per atom.", "A label such as O1 counts that element's sites, in the structure's order.", "The formation energy is relative to bcc Na, bcc Li, α-Np and O₂ molecules.", "Our list of phases has no other structure of this formula, so none was compared.", "A partly filled 5f shell has several states in r²SCAN, and a calculation can end in one that is up to 0.1 eV per atom above the lowest, with another gap and another ranking of the magnetic orders.", "The moments on neptunium are the spins alone, without the orbital moment, which opposes the spin and is usually as large or larger. The real moments on neptunium, and their order, may be quite different, or they may vanish.", "Neptunium has no stable isotope, so this crystal is radioactive.", "Its gap is called direct or indirect in the zone of the magnetic cell, which is twice as large as the crystal's primitive cell and folds its bands. r²SCAN puts the filled 5f levels of neptunium too high and the empty ones too low, so the real gap may be much wider than r²SCAN's, as it was by 1.5 to 2 eV in our tests of three dioxides.", "With spin–orbit coupling a gap in r²SCAN is usually too narrow, so it needn't be nearer the real one than the gap without.", "r²SCAN can choose the wrong magnetic order, or give one to a crystal that really has none."], "structure": {"cell": {"a": 6.745, "b": 6.984, "c": 7.936}, "sites": [["Na", "4e", 0, 0.25, 0.6111], ["Li", "4c", 0.25, 0.25, 0.25], ["Np", "4a", 0, 0, 0], ["O", "8h", 0, 0.0291, 0.2358], ["O", "8i", 0.1939, 0.25, 0.9975]], "relaxed_in": "r²SCAN", "before_relaxation": {"source": "a calculated one from the Alexandria database", "space_group": "Imma", "cell": {"a": 6.668, "b": 6.993, "c": 8.418}, "sites": [["Na", "4e", 0, 0.25, 0.6241], ["Li", "4c", 0.25, 0.25, 0.25], ["Np", "4a", 0, 0, 0], ["O", "8h", 0, 0.0268, 0.2259], ["O", "8i", 0.1971, 0.25, 0.9996]]}}, "values": {"formation_energy_eV_per_atom": -2.685, "energy_above_hull_meV_per_atom": 43, "cohesive_energy_eV_per_atom": 5.31, "band_gap_eV": 1.55, "gap_is_direct": true, "least_direct_gap_eV": 1.55, "density_g_per_cm3": 5.88, "volume_Å3_per_atom": 13.35, "magnetic_order": "antiferromagnetic", "kind_of_order_is_decided_in_this_method": true, "net_moment_μB_per_formula_unit": 0.0, "formation_energy_with_spin_orbit_eV_per_atom": -2.718, "band_gap_with_spin_orbit_eV": 1.21, "dimensions_of_bonding": 3, "is_polar": false, "nearest_neighbours_Å": {"Np–O": 1.88, "Li–O": 2.04, "Na–O": 2.24}, "neighbours": {"Na": "4 O (2 at 2.24 and 2 at 2.30 Å) [NaO₄, with angles of 102, 116 and 135°]", "Li": "6 O (2 at 2.04 and 4 at 2.29 Å, the nearest two 180° apart) [LiO₆ octahedron, uneven bonds, angles 79 to 101°]", "Np": "6 O (2 at 1.88 and 4 at 2.18 Å, the nearest two 180° apart) [NpO₆ octahedron, uneven bonds, angles 74 to 106°]", "O1": "1 Np at 1.88 Å, 2 Li at 2.29 Å and 1 Na at 2.30 Å", "O2": "1 Li at 2.04 Å, 2 Np at 2.18 Å and 1 Na at 2.24 Å"}, "shortest_distances_of_other_pairs_Å": {"Li–Np": 3.14, "Na–Li": 3.33, "Li–Li": 3.37, "Np–Np": 3.49, "Na–Np": 3.55, "Na–Na": 3.91}, "lowest_mixture_of_other_formulas": [{"formula": "Li2NpO4", "space_group": "Pnma", "share_of_atoms": 0.5, "formation_energy_eV_per_atom": -2.779, "structure_is_by_analogy": true}, {"formula": "Na2NpO4", "space_group": "Pbam", "share_of_atoms": 0.5, "formation_energy_eV_per_atom": -2.678, "structure_is_by_analogy": true}], "energy_above_that_mixture_meV_per_atom": 43}, "notes_on_the_results": {"notes": ["Through its 4 O, Na shares corners with 6 Li and 6 Np. Through its 6 O, Li shares edges with 2 Li and 4 Np, and corners with 6 Na. Through its 6 O, Np shares edges with 4 Li and 2 Np, and corners with 6 Na."]}, "run_times": {"relaxation_and_ground_state": ["The learned potential PET-OMat, first guess at the structure, which DFT may not use (14 atoms): 9 s on 4 vCPUs (AMD EPYC).", "r²SCAN single point, 7 runs: from 22 s (14 atoms, 4×4×4 k-mesh, light settings) to 39 s (14 atoms, 4×4×4 k-mesh, spin-polarised, light settings) on 4 vCPUs (Intel Xeon), summing to 3.8 min.", "r²SCAN single point, 14 runs (spin-polarised): from 8 s to 64 s (both of those: 28 atoms, 32 k-points, light settings) on 16 vCPUs, summing to 6.5 min.", "r²SCAN relaxation (14 atoms, 4×4×4 k-mesh, spin-polarised, 12 steps): 51 s on 16 vCPUs (AMD EPYC).", "r²SCAN single point with band energies, 4 runs (28 atoms, spin-polarised): from 13 s (3×3×3 k-mesh, bands at 15 k-points) to 39 s (108 k-points, bands at 12 k-points) on 16 vCPUs, summing to 1.7 min.", "r²SCAN+SOC single point with band energies, 2 runs (28 atoms, 3×3×3 k-mesh): 3.6 min (bands at 15 k-points) and 21 min (with a search for the band edges over many further k-points) on 16 vCPUs (Intel Xeon).", "Together these used 9.2 vCPU-hours."]}}